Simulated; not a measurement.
{"formula": "MgMoO4", "space_group": "C2/m", "property": "point defect", "of": {"defect": "N on O's site", "site": ["O", "4i", 0.1407, 0, 0.0392]}, "method": {"name": "r²SCAN supercell at one k-point, searched from several starting structures in PBEsol, corrected for its size, and set against HSE06's band edges", "program": "VASP 6.6.1, with our DFT code for the band edges and the permittivity, and pydefect 0.10.1 for the correction", "known_error": "Twenty-four acceptors' levels were 0.26 eV from measured ones on average, and mostly too deep; formation energies were 0.5 eV off for Schottky and Frenkel pairs, nearly all in halides, and a like calculation of neutral oxygen vacancies was 0.8 eV off."}, "notes": ["Charges from +1 to −1 were calculated, in a supercell of 96 atoms whose images lie 10.6 Å apart. There, at one mean-value k-point, away from Γ, VASP relaxed ten defect structures with PBEsol, and then, with r²SCAN, the best at each charge that the defect held. A relaxation stops, often at its first step in the second functional, once it is predicted to gain under 4 meV more in the first or 8 meV in the second, and that gain is counted. One that runs out of steps may have up to 50 meV left. The size correction (after Kumagai and Oba) uses a static permittivity of 6.8 to 7.3 by axis. Of three sites it is on the one that is lowest at a charge of −1, by 0.12 and 0.27 eV in PBEsol. Its other charges were started only there, and on another site its levels may differ. Of the five sites that O has, only three were calculated.", "N₂ and O₂ are taken as no richer than at 1000 K and 1 bar, and all else is at 0 K.", "Each charge's spin was chosen in PBEsol, at a k-point that splits degenerate levels, so a higher one may be the true one. Only the nearest neighbours are listed, so longer bonds may be left out. In such a compound of Mo, HSE06's gap may be too wide as well as too narrow, and the levels' depths err with it. The edges' error also passes into the formation energies of charged states, and of those with a shallow or localised carrier.", "The remaining notes are on the crystal's structure and ground state.", "In a wide-gap oxide of Ti, V, Nb, Ta, Mo or W, the gap in r²SCAN is typically 0 to 15% below the measured edge of absorption, by our tests."], "caution": "Some of these results are doubtful; see the notes after them.", "structure": {"cell": {"a": 10.289, "b": 9.276, "c": 7.042, "beta": 107.12}, "sites": [["Mg", "4g", 0, 0.1793, 0], ["Mg", "4i", 0.201, 0, 0.3579], ["Mo", "4h", 0, 0.2496, 0.5], ["Mo", "4i", 0.2697, 0, 0.905], ["O", "4i", 0.1407, 0, 0.0392], ["O", "4i", 0.1995, 0, 0.6453], ["O", "8j", 0.0417, 0.1527, 0.3037], ["O", "8j", 0.1343, 0.3441, 0.0282], ["O", "8j", 0.1419, 0.3555, 0.6084]], "relaxed_in": "r²SCAN", "starting_structure": "a measured one from the Crystallography Open Database"}, "values": {"host_band_gap_eV": 5.2, "stable_charges": [1, 0, -1], "transition_levels": [{"charges": "+1/0", "above_valence_band_eV": 0.91, "below_conduction_band_eV": 4.29}, {"charges": "0/-1", "above_valence_band_eV": 1.98, "below_conduction_band_eV": 3.22}], "formation_energy_with_fermi_level_at_valence_band_top_eV": {"+1": 3.01, "0": 3.92, "-1": 5.9}, "formation_energy_with_fermi_level_in_mid_gap_eV": 3.3, "growth_for_these_energies": {"favours_the_defect": "most", "chemical_potentials_from_elements_at_0_K_eV": {"N": -1.03, "O": -2.43}, "in_equilibrium_with": ["N₂ gas at 1000 K and 1 bar", "solid MgO from the Materials Project", "solid Mg₂Mo₃O₈ from our own calculations"]}, "unpaired_electrons": {"+1": 2, "0": 1, "-1": 0}, "capture_of_a_carrier": {"charge_before": 0, "captures": "electron", "zero_phonon_line_eV": 3.22, "relaxation_energy_eV": 1.02, "mean_phonon_energy_meV": 72, "huang_rhys_factor": 14.1, "classical_barrier_to_nonradiative_capture_eV": 1.19, "emission_peak_if_radiative_eV": 2.2, "emission_width_at_300_K_eV": 0.68}}, "ground_state": {"method": "r²SCAN", "program": "our DFT code", "energy_above_hull_meV_per_atom": 0, "magnetic_order": "none"}, "notes_on_the_results": {"notes": ["Aligned by the mean electrostatic potential, HSE06's valence-band top lies 0.72 eV below r²SCAN's, and its conduction-band bottom 0.38 eV above r²SCAN's, whose gap is 4.10 eV with the supercell's settings. Unless it is said below, a deep level stays put while those edges move, so its depth changes by that edge's shift.", "At a charge of −1, it has 1 Mo at 1.79 Å and 3 Mg at 2.13 Å, where O had 1 Mo at 1.84 Å and 3 Mg at 2.16 Å. At a charge of 0, with one unpaired electron and 63% of the atoms' spin on one N, it has 1 Mo at 1.88 Å and 3 Mg at 2.16 to 2.30 Å, where O had 1 Mo at 1.84 Å and 3 Mg at 2.16 Å. At a charge of +1, with two unpaired electrons and 57% of the atoms' spin on one N, it has 1 Mo at 1.95 Å and 2 Mg at 2.31 Å, where O had 1 Mo at 1.84 Å and 3 Mg at 2.16 Å (of which 1 Mg is now 2.44 Å away).", "At a charge of 0 the defect can capture an electron from the conduction-band bottom, which frees 3.22 eV. The atoms then move, by 2.2 amu^½ Å in mass-weighted distance, and give 1.02 eV to phonons, so the emission peaks at 2.20 eV. Of that relaxation, 0.31 eV is the correction for the cell's size, mostly for the ions' polarisation beyond it. The motion and its forces are only those within the cell. By the forces that set off that motion, the phonons' mean energy is 72 meV, and so the Huang–Rhys factor is 14. That makes the band 0.64 eV wide at half its height in the cold, and 0.68 eV at 300 K. The two states' parabolas cross 1.2 eV up, which is the classical barrier to capture without light. Any error in HSE06's gap passes into these energies. Stiff modes rule the phonons' mean energy, so the Huang–Rhys factor is a lower bound. The electron is taken from its band's edge, though by this method it first traps itself in this crystal, by 0.89 eV, which would lower the zero-phonon line by as much. In our tests in GaN, this method's emission peaks were 0.15 to 0.9 eV too low."]}, "run_times": {"this_property": ["Our DFT code, r²SCAN single point (24 atoms, 36 k-points): 21 s on 4 vCPUs (Intel Xeon Platinum 8259CL).", "Our DFT code, HSE06 single point with band energies (24 atoms, 18 k-points, bands at 5 k-points): 87 s on 16 vCPUs (AMD EPYC).", "Our DFT code, r²SCAN single point with band energies (24 atoms, 75 k-points, bands at 4 k-points): 7 s on 16 vCPUs (AMD EPYC).", "Our DFT code, r²SCAN DFPT Γ-point phonons, permittivity and Born charges with their ground state (24 atoms, 36 k-points, further k-points of its own for the field's response): 3.5 min on 4 vCPUs (Intel Xeon Platinum 8375C).", "pydefect, finite-size charge corrections, 11 runs: 2 to 4 s each on 4 vCPUs, summing to 27 s.", "Its runs, timed or not, include those on the perfect crystal, and any on an element, but not those behind its hull of competing phases."]}}